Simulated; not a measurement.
{"formula": "Ba2AuBi", "space_group": "Fm-3m", "property": "Mössbauer parameters", "of": {"nucleus": "197Au"}, "method": {"name": "r²SCAN+rVV10", "program": "dft", "known_error": "In our tests on ten salts, and no alloy, its splittings missed the measured ones by 0.4 mm/s on average, and by as much where they were small."}, "notes": ["The parameters are for atoms at rest. They are calculated with harder PAW data than usual. Velocities are for the γ ray of 77.3 keV.", "The line was fitted to shifts from −1.47 to +2.45 mm/s, so one outside that range may be further off.", "The values leave out spin–orbit coupling.", "The remaining notes are on the crystal's structure and ground state.", "Without spin–orbit coupling, the gap in r²SCAN+rVV10 of a compound of Pb, Bi or Po can be far wider than the real one, as it is in PbTe and Bi₂Te₃.", "With spin–orbit coupling a gap in r²SCAN+rVV10 is usually too narrow, so it needn't be nearer the real one than the gap without."], "values": {"sites": {"Au": {"isomer_shift_mm_per_s": null, "quadrupole_splitting_mm_per_s": 0}}}, "structure": {"cell": {"a": 8.279}, "sites": [["Ba", "8c", 0.25, 0.25, 0.25], ["Au", "4a", 0, 0, 0], ["Bi", "4b", 0.5, 0.5, 0.5]], "relaxed_in": "r²SCAN+rVV10", "starting_structure": "a calculated one from the Materials Project"}, "ground_state": {"method": "r²SCAN+rVV10", "program": "dft", "energy_above_hull_meV_per_atom": 24, "magnetic_order": "none"}, "notes_on_the_results": {"notes": ["At Au the isomer shift comes out as +7.60 mm/s.", "By Löwdin's projections, Au's d orbitals hold 9.78 electrons. These counts move charge from anions to cations, so they compare only between sites with like neighbours, and to about 0.03 electron.", "The isomer shift is against a source in Pt, from the density at the nucleus by a straight line that is fitted to the measured shifts of 12 sites. It misses those by nearly a fifth of their range, so the shift isn't given as a value."]}, "run_times": {"this_property": ["r²SCAN+rVV10 single point with electric field gradients (4 atoms, 7×7×7 k-mesh, 800 eV cutoff): 24 s on 4 vCPUs (AMD EPYC).", "r²SCAN+rVV10 single point (4 atoms, 7×7×7 k-mesh): 7 s on 4 vCPUs (AMD EPYC).", "Together these used 2.1 vCPU-minutes."]}}